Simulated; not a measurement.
{"formula": "K2Cu3As4O12", "space_group": "C2/m", "property": "magnetic ground state among collinear orders", "method": {"name": "r²SCAN+U (U = 3 eV on Cu)", "program": "dft", "known_error": "It can choose the wrong order, or give one to a crystal that really has none, and on three antiferromagnets of divalent Cu in our tests, r²SCAN with a U made the strongest coupling 1.3 to 1.9 times the measured one. Its competing phases and elements may have used one too. Put on one zero, their energies agreed within 0.13 meV per atom in nine of ten, but about one magnetic run in fifty ended in another state."}, "notes": ["The moments are spins alone, and a site's is that within a sphere whose radius is about 0.4 of its atom's shortest bond.", "A label such as Cu1 counts that element's sites, in the structure's order.", "In our tests on ten oxides and oxychlorides of divalent Cu, the gap in r²SCAN with a U missed measured ones by 0.4 eV on average, and was from 1.0 too narrow to 0.4 too wide."], "caution": "Some of these results are doubtful; see the notes after them.", "values": {"magnetic_order": "antiferromagnetic", "kind_of_order_is_decided_in_this_method": true, "net_moment_μB_per_formula_unit": 0.0, "site_moments_μB": {"Cu1": [0.72, -0.72], "Cu2": [0.72, -0.72], "O4": [0.05, -0.05]}, "list_of_orders": [{"order": "the ground state's order (spins opposed in all of the Cu1–Cu2 pairs at 2.93 Å, half at 5.25 Å and all of the Cu2–Cu2 pairs at 6.44 Å)", "energy_meV_per_magnetic_atom": -8.6}, {"order": "spins opposed in all of the Cu1–Cu2 pairs at 2.93 Å, half at 5.25 Å and none of the Cu2–Cu2 pairs at 6.44 Å", "energy_meV_per_magnetic_atom": -8.4}, {"order": "spins opposed in none of the Cu1–Cu2 pairs at 2.93 Å, half at 5.25 Å and all of the Cu2–Cu2 pairs at 6.44 Å", "energy_meV_per_magnetic_atom": -6.4}, {"order": "parallel spins", "energy_meV_per_magnetic_atom": 0}]}, "structure": {"cell": {"a": 10.358, "b": 5.39, "c": 11.274, "beta": 110.84}, "sites": [["K", "4i", 0.3609, 0, 0.5759], ["Cu", "2a", 0, 0, 0], ["Cu", "4i", 0.2349, 0, 0.2415], ["As", "4i", 0.0803, 0, 0.692], ["As", "4i", 0.3268, 0, 0.9561], ["O", "4i", 0.0909, 0, 0.3573], ["O", "4i", 0.1423, 0, 0.8589], ["O", "8j", 0.1218, 0.2457, 0.1164], ["O", "8j", 0.1441, 0.2548, 0.6457]], "relaxed_in": "r²SCAN+U (U = 3 eV on Cu)", "starting_structure": "a measured one from the Crystallography Open Database"}, "ground_state": {"method": "r²SCAN+U", "program": "dft", "energy_above_hull_meV_per_atom": 0}, "notes_on_the_results": {"notes": ["By their coarse meshes of k-points, the list's energies can be several meV off.", "Spins are opposed in all of the Cu1–Cu2 pairs at 2.94 Å. The spins form alternating (110) layers, 1.1 to 2.5 Å apart.", "This is the lowest state found from 15 collinear starts. The list's distances and energies, per Cu, are from rougher runs with fewer k-points, on the structure relaxed from parallel spins. With the two compared states relaxed and with the full k-points, this state lies 9.0 meV per Cu below parallel spins. The list leaves out further states, from −6.2 up.", "The electrons with a U may settle in several states, and this is the lowest that a search found in this cell."]}}